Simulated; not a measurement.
{"material": "amorphous Si₉₁C₉ at 2.411 g/cm³", "nominal_atomic_percent": {"C": 9.0, "Si": 91.0}, "how_its_cells_were_made": "Learned potentials (NEPs) cooled 6 melts of about 100 atoms (starting temperature 2900 to 3300 K) at 6.2 to 430 K/ps, at the stated density. Of several coolings of each, the amorphous one of lowest energy was annealed by the learned potential PET-MAD. The amorphous ones were 2 from NEP89 and 4 from the NEP fitted to PBEsol. VASP, in r²SCAN+rVV10 without spin, then relaxed each glass's atoms at 0 K. Springs hindered gas molecules from forming while it was hot. The density is an input. So fast a quench leaves far more dangling bonds than a real film has, and the composition may really crystallise or unmix.", "cell": "Number 5 of 6. One cell's values scatter about the glass's.", "atoms_in_the_cell": {"C": 9, "Si": 91}, "structure": {"method": "A learned potential's quench, last relaxed in r²SCAN+rVV10 by our DFT code.", "cubic_cell_side_angstrom": 12.242, "positions_angstrom": {"C": [[4.35, 2.95, 1.72], [3.74, 2.57, 4.72], [3.94, 7.68, 4.56], [3.12, 5.92, 1.98], [1.46, 3.51, 2.51], [2.49, 4.12, 11.83], [6.58, 2.12, 3.74], [5.37, 4.99, 3.59], [2.61, 5.04, 4.94]], "Si": [[2.51, 11.9, 8.71], [2.48, 0.19, 2.59], [10.49, 2.39, 11.98], [11.5, 7.28, 8.46], [8.4, 4.82, 2.33], [11.55, 11.16, 3.1], [2.05, 3.38, 4.27], [0.54, 11.45, 12.04], [6.2, 5.35, 1.93], [5.93, 3.34, 0.76], [2.01, 0.06, 6.38], [8.84, 11.89, 0.75], [2.96, 6.96, 9.85], [3.87, 5.25, 11.13], [9.28, 10.39, 8.54], [10.1, 9.01, 11.8], [7.6, 2.65, 2.21], [5.86, 10.67, 7.11], [9.15, 5.72, 0.3], [2.54, 2.25, 11.44], [8.66, 4.39, 8.95], [7.77, 11.89, 7.63], [11.14, 1.27, 3.42], [4.4, 7.54, 6.46], [6.84, 0.24, 4.04], [3.29, 1.81, 9.25], [1.38, 6.32, 5.53], [10.52, 4.56, 5.84], [5.65, 2.41, 9.17], [9.53, 1.59, 1.7], [3.75, 5.95, 3.74], [10.04, 10.98, 4.83], [2.11, 8.3, 4.49], [3.64, 3.98, 6.11], [4.51, 6.51, 0.86], [7.43, 0.96, 9.52], [0.8, 1.8, 2.18], [10.88, 7.83, 3.31], [7.41, 8.8, 2.21], [9.38, 8.71, 4.98], [1.53, 10.11, 5.83], [6.51, 5.74, 4.88], [11.01, 1.79, 8.35], [5.49, 11.82, 0.49], [2.02, 10.46, 1.34], [6.49, 8.43, 7.12], [7.61, 2.68, 5.28], [11.17, 4.53, 0.26], [2.71, 8.93, 7.45], [8.58, 0.49, 5.6], [0.8, 4.74, 11.1], [8.22, 9.61, 10.49], [11.6, 10.47, 6.54], [10.82, 10.79, 0.83], [10.88, 2.21, 5.85], [5.11, 11.18, 4.94], [4.53, 8.72, 10.3], [0.42, 1.48, 12.12], [9.43, 7.75, 1.4], [5.2, 8.61, 1.49], [0.15, 4.86, 2.27], [4.15, 10.3, 8.63], [0.65, 10.72, 9.85], [2.11, 3.16, 7.71], [5.06, 9.01, 3.84], [7.59, 5.74, 10.57], [11.92, 8.47, 10.41], [1.47, 6.71, 1.49], [3.5, 0.67, 4.73], [0.93, 2.1, 5.94], [10.21, 8.7, 7.17], [5.34, 5.34, 6.86], [4.06, 10.0, 0.1], [11.25, 11.69, 8.54], [11.68, 5.83, 4.29], [0.86, 8.72, 2.58], [0.19, 3.71, 8.96], [2.87, 4.12, 1.44], [1.21, 7.02, 11.38], [7.14, 8.03, 4.67], [9.3, 2.32, 9.89], [5.85, 4.09, 10.82], [6.83, 3.65, 7.51], [8.56, 4.71, 4.68], [1.53, 6.96, 7.87], [10.74, 5.12, 8.11], [7.31, 11.68, 11.25], [3.87, 1.28, 0.99], [7.14, 11.15, 2.14], [5.01, 3.12, 3.49], [6.75, 7.92, 9.66]]}}, "density": {"method": "It's an input.", "g_per_cm3": 2.41}, "pressure": {"method": "The static pressure at that density, in r²SCAN+rVV10 by our DFT code.", "known_error": "It was within 1.5 GPa of VASP's in 19 films. It depends on the quench, and isn't a prediction of a deposited film's stress.", "gpa": 0.5}, "thermal_conductivity": {"method": "Calculated by the harmonic theory of Allen and Feldman, in r²SCAN+rVV10 without spin, by our plane-wave PAW DFT code. That relaxed the cell's atoms again at its volume, to 0.003 eV/Å, and found its force constants by perturbation theory, at 500 eV and the k-point (¼, ¼, ¼). They were interpolated to 4×4×4 wavevectors. The long-ranged forces of the Born charges are left out in this cell, where the filled and empty levels at that k-point, which may be a defect's, lie within 0.5 eV, and the levels there are smeared by 0.05 eV. A mode's diffusivity sums its couplings to the others by the heat flux, and we gave that sum's delta function a Gaussian's standard deviation of 1.2 meV, which is four spacings of the lower half of the modes. The modes have Bose–Einstein statistics, and the structure is frozen at every temperature. Anharmonicity, the long free paths of sound waves, any electrons' heat and a film's interfaces are left out.", "known_error": "It failed its check, and can read far too low. For 17 films of silicon nitride, silicon and carbon at room temperature, it gave a median 0.7 of the measured value, and 0.4 to 1.0 for eight in ten. It told them apart no better than one constant does. Hydrogenated silicon came out at a third of the measured value, and a bulk diamond-like carbon at under a tenth. Three carbon films read 0.8 to 1.5 at room temperature, and 0.4 to 0.9 at 100 K.", "cautions": ["Some of these results are doubtful; see the notes after them."], "at_300_k_w_per_m_k": 0.741, "along_x_y_and_z_at_300_k_w_per_m_k": [0.75, 0.739, 0.733], "by_temperature_w_per_m_k": {"100 K": 0.43, "150 K": 0.575, "200 K": 0.659, "250 K": 0.709, "300 K": 0.741, "400 K": 0.775, "500 K": 0.793, "600 K": 0.803}, "notes_on_the_results": {"cautions": ["In this cell, halving or doubling the Gaussian changes the value at 300 K by 10%.", "In this cell, halving or doubling the Gaussian changes the value at 100 K by 17%."]}}, "run_times": ["r²SCAN+rVV10 relaxation, perturbation theory and Allen–Feldman sums in our DFT code (100 atoms): 686 s on 16 vCPUs (AMD EPYC)."]}